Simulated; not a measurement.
{"material": "amorphous SiO₂/largely crystalline HfO₂ with an oxide layer of 75% Nb and 25% Ba", "family": "dipole layers between amorphous silica and largely crystalline hafnia", "design": {"dopant": "Nb", "codopant": "Ba", "share": 25}, "added_cations_1e14_per_cm2": {"Ba": 1.81, "Nb": 5.44}, "method": "Learned potentials made this structure. NEP89 quenched the two films, and PET-MAD relaxed them, and then, with every mass set to 25 u, melted the middle of the stack at 5000 K, held it at 3200 K for 4.5 ps, cooled it to 1400 K in 9 ps and then to 100 K, and relaxed it. r²SCAN at 500 eV (PAW, Γ point, dipole correction) then relaxed it for up to 12 steps, towards 0.12 eV/Å. Atoms tagged 0 stayed where the potentials put them, and those tagged 2 moved as one body. The undoped stacks' and crystalline oxides' values were calculated beforehand in the DFT code, with the same PAW files. A threshold shift is the vacuum step of a blank, which is the same stack with a layer of HfO₂, less this stack's.", "check_against_measurements": "This method missed its check: for six elements, differences between mean shifts were 0.32 V off, where 0.25 was allowed and predicting no change gives 0.44. That supports a large change's direction, and not its size. The other quantities are unchecked. No measured shift was compared for Ba. No measured shift was compared for Nb.", "limits": "There is no silicon channel, gate metal or fixed charge, and the layer was put at the interface by hand. The potentials have no explicit long-range electrostatics. PET-MAD's energies favour large dipoles more than r²SCAN's do, so it probably exaggerates differences between layers. The slab's free faces can set its gap. The melt's height is fixed by an assumed volume for each oxide, which the added thickness mostly repeats.", "note": "This is one small glass. Its step scatters from glass to glass by 0.6 to 1.2 V, depending on the layer, so only the mean of many is a prediction. A state's shares are as the DFT code divides it among the atoms, and another division would give other shares.", "zero_of_the_shifts": "The blank only adds HfO₂ to HfO₂, which should shift nothing, yet its vacuum step lies 0.26 ± 0.05 V from that of the stack with no layer, for an unknown cause. So the zero of these shifts is unsure by about that much, and those from the blank were mostly more negative than the measured ones.", "threshold_shift_of_all_cells_V": {"mean": -0.672, "standard_error": 0.066, "cells": 127, "mean_from_the_stack_with_no_layer": -0.406}, "r2SCAN": {"vacuum_step_hafnia_less_silica_eV": -2.241, "slab_gap_eV": 2.099, "highest_filled_state_shares": {"O": 0.94, "Si": 0.03, "Hf": 0.0, "Nb": 0.0, "Ba": 0.03}, "lowest_empty_state_shares": {"O": 0.32, "Si": 0.0, "Hf": 0.06, "Nb": 0.62, "Ba": 0.0}, "threshold_shift_V": 0.741, "largest_force_left_eV_per_angstrom": 0.521, "dopants": {"Ba": {"effective_coordination_number": 4.41, "oxygen_bond_angstrom": 2.643, "share_of_its_oxygens_on_Si": 0.5, "share_of_its_oxygens_on_Hf": 0.3}, "Nb": {"effective_coordination_number": 4.28, "oxygen_bond_angstrom": 1.912, "share_of_its_oxygens_on_Si": 0.04, "share_of_its_oxygens_on_Hf": 0.72}}, "Si_O_Si_bridges": 47, "oxygens_on_one_Si": 3, "O_O_bonds": 0}, "structure_from_the_learned_potentials": {"cell_angstrom": [10.5, 10.5, 30.0], "elements": "O Si O O O O Si O O O Si O O O Si O O Si O Si O Si O O O Si O Si Si O Si Si O O O O Si O O O O O Si O O O O O Si Si Si Si O O O O O O O O Si O O Si Si Si O O Si O Si O O Hf O Hf Hf Hf Hf O Hf O Hf Hf O O Hf O Hf O Hf O Hf O O Hf O O O Hf O Hf O O O O O O O O O O Hf O O O O O O O O O O O Hf Hf Hf O Hf O O Hf O O O O Hf O Hf O Hf O O O Nb O O O O Ba O O O Ba O O O Nb O Nb Nb O O O O Nb O Nb O", "tags": "0101000010011010010001010111010000100011110111101101010110111110100100111122112212211212121122221111122122211221212221111222122111121211122221211111111111111111111111111", "positions_angstrom": [[2.121, 7.28, 5.31], [6.563, 9.159, 9.894], [10.264, 1.556, 8.045], [0.747, 7.216, 20.723], [2.691, 8.242, 7.8], [8.355, 8.876, 6.865], [4.831, 10.38, 6.194], [0.05, 10.174, 6.085], [6.248, 0.988, 12.314], [6.27, 8.581, 8.433], [0.687, 0.964, 6.822], [2.442, 9.124, 11.258], [1.485, 2.588, 9.974], [10.127, 7.461, 5.682], [1.457, 7.861, 11.336], [0.096, 8.623, 8.097], [5.405, 4.219, 6.46], [5.602, 5.082, 10.185], [1.073, 3.748, 7.65], [0.381, 2.865, 8.805], [3.674, 9.359, 5.616], [8.314, 3.607, 10.573], [3.021, 3.514, 5.787], [7.888, 8.322, 10.431], [0.8, 4.905, 5.326], [5.359, 4.599, 13.736], [4.759, 1.492, 14.481], [4.837, 1.732, 12.766], [0.868, 6.426, 5.894], [4.054, 5.047, 10.714], [1.425, 3.586, 6.075], [3.498, 0.993, 8.417], [4.831, 1.484, 5.72], [4.603, 10.494, 7.787], [7.1, 0.195, 10.0], [6.742, 6.724, 6.703], [9.913, 8.779, 6.635], [4.023, 2.496, 8.019], [3.484, 0.576, 9.961], [3.596, 2.454, 11.883], [8.5, 10.092, 12.187], [6.75, 3.879, 10.07], [6.857, 8.356, 6.947], [6.357, 6.173, 11.143], [9.57, 7.009, 18.816], [9.534, 3.617, 9.474], [8.564, 4.812, 11.688], [1.055, 6.288, 7.513], [3.062, 5.37, 11.988], [7.516, 5.945, 12.256], [1.317, 7.613, 8.403], [8.825, 8.551, 11.751], [0.813, 2.128, 5.672], [10.455, 8.368, 11.729], [2.126, 0.716, 7.564], [3.973, 0.176, 12.567], [1.086, 1.777, 12.509], [6.137, 9.443, 5.951], [8.388, 2.143, 11.264], [1.354, 7.145, 9.904], [3.819, 9.977, 11.125], [1.863, 4.286, 11.97], [2.189, 6.751, 12.237], [5.452, 5.758, 7.074], [7.573, 0.768, 11.462], [3.242, 7.932, 6.282], [4.287, 6.706, 6.467], [5.139, 9.088, 10.709], [4.372, 2.923, 6.476], [5.309, 5.519, 8.68], [1.986, 2.682, 11.578], [8.333, 7.289, 12.695], [4.212, 1.996, 20.709], [7.847, 5.6, 19.272], [2.538, 3.37, 22.668], [4.289, 4.784, 23.154], [6.01, 4.678, 16.901], [9.513, 3.089, 20.595], [4.288, 10.032, 23.168], [6.043, 5.896, 22.874], [6.067, 8.311, 20.425], [9.537, 3.367, 22.672], [0.788, 4.782, 23.154], [2.489, 8.425, 20.563], [9.609, 2.364, 15.419], [2.538, 0.644, 22.872], [9.497, 8.315, 20.53], [4.287, 8.658, 24.64], [0.819, 0.549, 19.225], [7.785, 3.409, 24.627], [4.155, 0.482, 19.234], [7.811, 5.462, 17.219], [9.539, 2.116, 24.256], [2.538, 8.618, 22.684], [4.285, 3.412, 24.625], [0.79, 10.03, 23.168], [7.797, 7.971, 16.216], [7.802, 7.128, 20.739], [9.463, 1.686, 18.806], [0.728, 5.684, 19.311], [5.005, 9.115, 18.654], [7.79, 4.782, 23.158], [0.788, 6.216, 24.685], [7.789, 9.696, 20.973], [4.289, 0.973, 24.684], [6.036, 3.372, 22.67], [6.036, 8.62, 22.684], [0.691, 4.498, 21.057], [2.585, 6.923, 19.022], [0.789, 0.972, 24.686], [0.791, 3.411, 24.625], [2.42, 2.866, 15.732], [2.539, 7.363, 24.264], [4.405, 4.558, 20.967], [7.794, 6.216, 24.688], [9.538, 0.639, 22.877], [6.041, 0.645, 22.874], [4.244, 7.239, 20.859], [0.827, 0.968, 17.218], [7.905, 1.864, 20.8], [0.759, 1.934, 20.739], [9.54, 5.894, 22.87], [9.537, 8.616, 22.683], [4.289, 6.217, 24.684], [6.139, 2.896, 20.577], [7.787, 10.03, 23.17], [6.039, 2.12, 24.255], [0.73, 9.746, 20.999], [2.48, 3.037, 20.692], [7.401, 8.781, 18.66], [6.415, 3.988, 18.936], [2.54, 2.121, 24.254], [4.293, 9.774, 20.999], [2.537, 5.896, 22.869], [2.467, 4.534, 19.429], [7.797, 4.411, 21.031], [7.881, 0.383, 19.248], [7.789, 0.971, 24.69], [9.54, 7.362, 24.264], [0.789, 8.658, 24.64], [6.04, 7.365, 24.265], [4.118, 4.603, 17.754], [7.784, 8.656, 24.641], [9.567, 4.458, 19.134], [9.521, 1.127, 16.679], [7.665, 0.602, 17.168], [6.07, 1.147, 19.343], [4.11, 5.468, 13.199], [4.395, 1.318, 17.288], [1.836, 0.565, 14.352], [5.876, 6.526, 19.132], [1.086, 4.649, 17.353], [5.354, 6.815, 16.599], [9.669, 4.981, 15.267], [6.677, 2.815, 16.293], [5.004, 4.428, 15.262], [5.665, 9.735, 15.904], [2.521, 3.474, 17.358], [6.815, 5.424, 13.633], [6.07, 8.38, 17.102], [4.092, 5.812, 19.52], [9.772, 9.877, 15.941], [2.472, 1.997, 18.829], [2.425, 9.82, 19.072], [5.621, 3.247, 12.929], [9.373, 8.324, 17.083], [0.008, 7.235, 16.294], [5.727, 1.237, 16.054], [9.8, 9.616, 18.818]]}, "structure_after_r2SCAN": {"cell_angstrom": [10.5, 10.5, 30.0], "elements": "O Si O O O O Si O O O Si O O O Si O O Si O Si O Si O O O Si O Si Si O Si Si O O O O Si O O O O O Si O O O O O Si Si Si Si O O O O O O O O Si O O Si Si Si O O Si O Si O O Hf O Hf Hf Hf Hf O Hf O Hf Hf O O Hf O Hf O Hf O Hf O O Hf O O O Hf O Hf O O O O O O O O O O Hf O O O O O O O O O O O Hf Hf Hf O Hf O O Hf O O O O Hf O Hf O Hf O O O Nb O O O O Ba O O O Ba O O O Nb O Nb Nb O O O O Nb O Nb O", "tags": "0101000010011010010001010111010000100011110111101101010110111110100100111122112212211212121122221111122122211221212221111222122111121211122221211111111111111111111111111", "positions_angstrom": [[2.121, 7.28, 5.31], [6.563, 9.17, 9.895], [10.264, 1.556, 8.045], [-0.359, 6.846, 21.062], [2.691, 8.242, 7.8], [8.355, 8.876, 6.865], [4.831, 10.38, 6.194], [0.05, 10.174, 6.085], [6.18, 0.949, 12.452], [6.27, 8.581, 8.433], [0.687, 0.964, 6.822], [2.4, 9.144, 11.176], [1.511, 2.59, 9.956], [10.127, 7.461, 5.682], [1.467, 7.85, 11.327], [0.096, 8.623, 8.097], [5.405, 4.219, 6.46], [5.652, 5.108, 10.172], [1.073, 3.748, 7.65], [0.381, 2.865, 8.805], [3.674, 9.359, 5.616], [8.321, 3.591, 10.596], [3.021, 3.514, 5.787], [7.948, 8.398, 10.39], [0.8, 4.905, 5.326], [5.37, 4.565, 13.816], [4.35, 1.275, 14.641], [4.715, 1.605, 12.936], [0.868, 6.426, 5.894], [4.175, 5.037, 10.859], [1.425, 3.586, 6.075], [3.498, 0.993, 8.417], [4.831, 1.484, 5.72], [4.603, 10.494, 7.787], [7.018, 0.227, 10.082], [6.742, 6.724, 6.703], [9.913, 8.779, 6.635], [4.023, 2.496, 8.019], [3.524, 0.6, 9.972], [3.506, 2.378, 12.046], [8.474, 10.107, 12.236], [6.753, 3.876, 10.107], [6.857, 8.356, 6.947], [6.441, 6.266, 11.011], [8.395, 6.649, 19.294], [9.53, 3.564, 9.498], [8.608, 4.85, 11.625], [1.055, 6.288, 7.513], [3.089, 5.351, 12.052], [7.551, 5.977, 12.149], [1.317, 7.613, 8.403], [8.834, 8.586, 11.747], [0.813, 2.128, 5.672], [10.473, 8.369, 11.786], [2.126, 0.716, 7.564], [3.929, 0.061, 12.577], [0.949, 1.833, 12.441], [6.137, 9.443, 5.951], [8.3, 2.164, 11.366], [1.319, 7.129, 9.907], [3.814, 9.945, 11.089], [1.878, 4.307, 11.912], [2.304, 6.791, 12.214], [5.452, 5.758, 7.074], [7.491, 0.778, 11.556], [3.242, 7.932, 6.282], [4.287, 6.706, 6.467], [5.13, 9.044, 10.702], [4.372, 2.923, 6.476], [5.309, 5.519, 8.68], [1.948, 2.697, 11.574], [8.29, 7.331, 12.664], [3.114, 1.594, 21.16], [6.651, 5.308, 19.779], [1.38, 2.97, 23.053], [3.13, 4.384, 23.539], [4.822, 4.543, 17.242], [8.369, 2.711, 20.967], [3.13, 9.631, 23.552], [4.884, 5.496, 23.258], [4.878, 7.973, 20.824], [8.379, 2.966, 23.057], [-0.37, 4.381, 23.539], [1.361, 8.019, 20.92], [8.28, 2.072, 15.767], [1.38, 0.244, 23.256], [8.388, 7.984, 20.916], [3.129, 8.257, 25.024], [-0.268, 0.225, 19.595], [6.626, 3.008, 25.012], [3.053, 0.138, 19.575], [6.61, 5.168, 17.799], [8.381, 1.715, 24.641], [1.379, 8.218, 23.069], [3.126, 3.012, 25.01], [-0.369, 9.629, 23.552], [6.714, 7.586, 16.548], [6.625, 6.83, 21.174], [8.303, 1.31, 19.2], [-0.409, 5.285, 19.646], [4.014, 8.857, 19.043], [6.632, 4.382, 23.542], [-0.37, 5.816, 25.07], [6.61, 9.373, 21.322], [3.131, 0.573, 25.069], [4.877, 2.971, 23.055], [4.878, 8.219, 23.069], [-0.421, 4.124, 21.413], [1.512, 6.501, 19.382], [-0.369, 0.571, 25.071], [-0.367, 3.01, 25.01], [1.476, 2.598, 15.929], [1.38, 6.962, 24.648], [3.159, 4.175, 21.395], [6.636, 5.815, 25.072], [8.38, 0.238, 23.261], [4.882, 0.244, 23.258], [3.108, 6.816, 21.233], [-0.251, 1.094, 17.644], [6.732, 1.52, 21.155], [-0.369, 1.577, 21.088], [8.381, 5.494, 23.254], [8.378, 8.215, 23.067], [3.13, 5.817, 25.068], [4.959, 2.552, 20.967], [6.629, 9.629, 23.554], [4.88, 1.719, 24.639], [-0.39, 9.377, 21.397], [1.386, 2.677, 21.06], [6.401, 8.46, 18.915], [4.918, 3.912, 19.483], [1.381, 1.72, 24.638], [3.165, 9.379, 21.362], [1.379, 5.496, 23.254], [1.361, 4.12, 19.732], [6.633, 4.028, 21.431], [6.712, 0.057, 19.596], [6.63, 0.57, 25.074], [8.382, 6.962, 24.648], [-0.37, 8.257, 25.024], [4.882, 6.965, 24.65], [2.849, 4.21, 17.868], [6.626, 8.256, 25.026], [8.378, 4.113, 19.551], [8.445, 0.867, 17.025], [6.54, 0.362, 17.473], [4.93, 0.939, 19.59], [4.004, 5.314, 13.392], [3.193, 0.783, 17.471], [1.65, 0.458, 14.152], [4.719, 6.339, 19.456], [-0.129, 4.17, 17.718], [4.092, 6.538, 16.926], [8.276, 4.755, 15.763], [5.245, 2.579, 17.034], [5.488, 4.64, 15.413], [4.582, 9.364, 16.272], [1.289, 2.978, 17.63], [6.772, 5.37, 13.442], [4.988, 8.026, 17.434], [3.013, 5.372, 19.865], [8.756, 9.573, 16.48], [1.472, 1.558, 19.281], [1.301, 9.437, 19.446], [5.5, 3.083, 13.283], [8.226, 8.013, 17.547], [-1.098, 6.866, 16.907], [4.735, 0.909, 16.466], [8.72, 9.287, 19.24]]}, "run_times": ["melt and quench of 2 cells with the learned potential PET-MAD, 64 runs (169 atoms): 2,236 to 5,344 s each on 4 vCPUs (AMD EPYC, Intel Xeon).", "r²SCAN relaxation, 127 runs (169 atoms): 127 to 1,087 s each on 16 vCPUs (AMD EPYC, Intel Xeon).", "HSE06 single point, 4 runs (169 atoms): 777 to 958 s each on 16 vCPUs (Intel Xeon)."]}